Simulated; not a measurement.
{"formula": "Y2O3", "space_group": "Ia-3", "property": "the gap in a hybrid made for molecules, with unscreened exchange at long range", "method": {"name": "a long-range corrected hybrid, starting from the crystal as relaxed in r²SCAN", "program": "dft", "settings": {"hybrid": "LC-wPBE"}, "run_in": "LC-ωPBE", "as_run": ["The DFT code calculated the crystal as relaxed in r²SCAN, with no atom moved, in LC-ωPBE, which has no exact exchange at short range and 100% at long range, on PBE."], "in_general": "CAM-B3LYP (Yanai et al., 2004) and LC-ωPBE (Vydrov and Scuseria, 2006) lack a crystal's screening. Spin–orbit coupling and zero-point motion are left out. Allowing for those, in our tests CAM-B3LYP's gaps were 1 to 3 eV too wide in semiconductors and main-group oxides, and LC-ωPBE's 4 to 5, reaching 5 and 7 with partly filled d shells. CAM-B3LYP was within about 1 eV in alkali halides and alkaline-earth fluorides. The DFT code gives the levels and the moments. Our own scripts find the band edges, taking levels between the k-mesh's points from a like hybrid of shorter range."}, "notes": ["The DFT code calculated the crystal as relaxed in r²SCAN, with no atom moved, in LC-ωPBE, which has no exact exchange at short range and 100% at long range, on PBE."], "values": {"band_gap_by_LC-ωPBE_in_eV": 10.96}, "structure": {"cell": {"a": 10.61}, "sites": [["Y", "8a", 0, 0, 0], ["Y", "24d", 0.2825, 0, 0.25], ["O", "48e", 0.0983, 0.1408, 0.6299]], "relaxed_in": "r²SCAN", "starting_structure": "a measured one from the Crystallography Open Database"}, "notes_on_the_results": {"notes": ["Band gap (LC-ωPBE): 10.96 eV, indirect, from a point near k = (0.53, 0, 0) to Γ. The least direct gap is 10.98 eV, at Γ. r²SCAN's own gap is 4.67 eV, and its least direct gap is 4.70 eV. Here k is in the reciprocal axes of the conventional cell."]}, "run_times": {"this_calculation": ["LC-ωPBE single point (40 atoms, 2×2×2 k-mesh): 67 s on 16 vCPUs (AMD EPYC).", "The DFT code, double-range-separated hybrid single point with band energies (40 atoms, 2×2×2 k-mesh, bands at 2 k-points): 2.8 min on 16 vCPUs (Intel Xeon).", "Together these used 62 vCPU-minutes."]}}